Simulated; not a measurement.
{"formula": "Cr3CoIr4", "space_group": "I4/mmm", "property": "magnetocrystalline anisotropy and orbital moments", "method": {"name": "r²SCAN with spin–orbit coupling, in the projected form, by second variation, summed by tetrahedra", "program": "dft", "known_error": "On 20 ferromagnetic metals in our tests, given their measured structures and orders, it had the measured easy direction for 16 and the anisotropy constant within a factor of two for 10, but another order can reverse its sign. r²SCAN has no unique form for spins that can tilt. On 60 random magnets with small cells, in the DFT code but with smearing, older PAW data and coarser k-meshes, the spin–orbit part in its multicollinear form, which we trust less, differed from the projected form's by a median of 21%, and had the other sign for 6. In the projected form, second variation came within 10% of self-consistent runs for 56 of the 58 of those that had both."}, "notes": ["With so heavy an element, second variation can be a third off a self-consistent result.", "The anisotropy is for 0 K, and includes the dipolar energy. We haven't tested the orbital moments against measurements.", "The remaining notes are on the crystal's structure and ground state.", "r²SCAN puts the magnetic metals Cr, Fe and Co too low in energy beside many of their compounds, so one that has been made can seem unstable, most of all where that element is among its competing phases.", "r²SCAN can give a metal moments that are too large, or that the real one lacks, and can choose the wrong order.", "r²SCAN's large moments on Cr made several metals' volumes over 5% too large in our tests."], "values": {"anisotropy_constant_MJ_per_m3": -17.1, "anisotropy_energy_meV_per_magnetic_atom": -2.8, "easy_plane_at_right_angles_to": "c", "direction_is_clear_of_the_k_point_error": true, "orbital_moments_μB": {"spins along c": {"Cr1": 0.023, "Cr2": 0.013, "Co": 0.068, "Ir": 0.04}, "spins along a": {"Cr1": 0.028, "Cr2": 0.063, "Co": 0.083, "Ir": 0.034}}}, "structure": {"cell": {"a": 3.804, "c": 14.694}, "sites": [["Cr", "2a", 0, 0, 0], ["Cr", "4e", 0, 0, 0.2504], ["Co", "2b", 0, 0, 0.5], ["Ir", "8g", 0, 0.5, 0.1219]], "relaxed_in": "r²SCAN", "starting_structure": "a calculated one from the Alexandria database"}, "ground_state": {"method": "r²SCAN", "program": "dft", "energy_above_hull_meV_per_atom": 16, "magnetic_order": "antiferromagnetic"}, "notes_on_the_results": {"notes": ["In the calculated order, spins are opposed in all of the Co–Cr1 pairs at 2.69 Å and in all of the Cr2–Cr2 pairs at 2.69 Å. An element's sites are numbered as they come in the structure. The real crystal's pattern can be another.", "Spin–orbit coupling is added to the collinear state by second variation. In r²SCAN the spin moments within atomic spheres are Cr1 ±2.34, Cr2 ±2.63, Co ±1.87, Ir ±0.15 μB. The magnetic atoms are taken to be those of Cr1, Cr2 and Co.", "The spins lie in the plane at right angles to c. Along c they cost 2.83 meV per magnetic atom more, so K = −17.08 MJ/m³, to within about 0.17 from the k-points and how they are summed.", "In meV per magnetic atom, the energy along a less that along c is made of −2.84 from spin–orbit coupling in second variation with smearing, −0.03 from removing the smearing and +0.04 from the dipolar fields between the atoms (without a sample's shape). Half the change in each element's spin–orbit energy is Cr +0.13, Co −0.09, Ir −2.83. That splits what two elements cause together equally between them, and would add up to the first part if second order were exact.", "Orbital moments are means over a site's atoms, projected on orthogonalised (Löwdin) atomic orbitals, in second variation, and positive where parallel to the atom's spin.", "The dipolar part is summed over the spin density of the run without spin–orbit coupling. It leaves out each atom's field on itself, taking an atom to be all the points that lie nearest to it.", "In its projected form, r²SCAN sees the spin density only along the direction that is being tested, so a tilt of the spins away from that direction has no exchange field.", "The finest k-mesh has 1,600 points. The directions' energies are summed on it by tetrahedra, which have no smearing but converge more slowly with the k-mesh. The density, the spin and orbital moments and the elements' shares have a Gaussian smearing of 0.1 eV. The PAW data and the cutoff, of 627 eV, are the defaults of the DFT code."]}, "run_times": {"this_property": ["r²SCAN single point (16 atoms, 200 k-points, spin-polarised): 20 s on 8 vCPUs (Intel Xeon).", "NumPy and SciPy, dipolar sum over the spin density: 5 s on 8 vCPUs (Intel Xeon).", "r²SCAN single point with force-theorem magnetic anisotropy, continued from the converged state (16 atoms, 200 k-points, 1,600-point k-mesh for the non-self-consistent bands, spin-polarised): 4.6 min on 8 vCPUs (Intel Xeon).", "Together these used 40 vCPU-minutes."]}}